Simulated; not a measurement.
{"formula": "K2BaS12O12", "space_group": "P2/c", "property": "spin–orbit splittings at the band edges", "method": {"name": "r²SCAN with spin–orbit coupling", "program": "dft", "known_error": "In our tests on 11 semiconductors with no atom heavier than tellurium, r²SCAN's split-off energies were typically 5% under the measured ones (in Carrier and Wei, arXiv:cond-mat/0403409), while its gaps are usually too narrow, and its spin splittings have had only one test against measurement (Sakano et al., arXiv:1205.3005)."}, "notes": ["The bands, and so the gap, were made self-consistent with spin–orbit coupling, with no atom moved.", "The crystal has an inversion, which with time reversal keeps every level twofold, so no band's spins are split.", "Coordinates of k are in the reciprocal axes of the conventional cell.", "The remaining notes are on the crystal's structure and ground state.", "The gap in r²SCAN is typically 20 to 30% too narrow, by our tests."], "values": {"r²SCAN_gap_without_the_coupling_eV": 3.08, "r²SCAN_gap_with_the_coupling_eV": 3.08, "valence_top_at": "near k = (0.33, 0.48, −0.54)", "conduction_bottom_at": "zone-boundary point k = (0, 0.5, 0)", "valence_spin_splitting_meV": 0, "valence_spin_splitting_coefficient_α_eV_Å": 0, "conduction_spin_splitting_meV": 0, "conduction_spin_splitting_coefficient_α_eV_Å": 0}, "structure": {"cell": {"a": 11.689, "b": 10.979, "c": 9.188, "beta": 111.74}, "sites": [["K", "2a", 0, 0, 0], ["K", "2f", 0.5, 0.445, 0.25], ["Ba", "2f", 0.5, 0.0146, 0.25], ["S", "4g", 0.1021, 0.3458, 0.9554], ["S", "4g", 0.154, 0.4171, 0.1792], ["S", "4g", 0.1701, 0.2849, 0.3411], ["S", "4g", 0.2481, 0.1047, 0.9264], ["S", "4g", 0.2532, 0.2987, 0.9074], ["S", "4g", 0.3665, 0.273, 0.4597], ["O", "4g", 0.1392, 0.0635, 0.7985], ["O", "4g", 0.2449, 0.0767, 0.08], ["O", "4g", 0.3662, 0.0713, 0.9159], ["O", "4g", 0.3737, 0.188, 0.5841], ["O", "4g", 0.407, 0.3965, 0.5103], ["O", "4g", 0.4176, 0.2283, 0.3468]], "relaxed_in": "r²SCAN", "starting_structure": "a measured one from the Crystallography Open Database"}, "ground_state": {"method": "r²SCAN", "program": "dft", "energy_above_hull_meV_per_atom": 47, "magnetic_order": "none"}, "notes_on_the_results": {"notes": ["Without the coupling, neither edge is a threefold level that lies clear of the other bands, so no split-off energy is given."]}, "run_times": {"this_property": ["r²SCAN+SOC single point with band energies (54 atoms, 12 k-points, with a search for the band edges over many further k-points): 80 s on 16 vCPUs (AMD EPYC)."]}}